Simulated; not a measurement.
{"formula": "HgBeTe2", "space_group": "Cm", "property": "orbital make-up of the electronic states", "method": {"name": "r²SCAN+rVV10, with Löwdin's projections of the states", "program": "our DFT code", "known_error": "In our tests on 61 crystals, our DFT code and VASP agreed within 0.05 eV on a centre and 1 point on a share nine times in ten, but another choice of orbitals often changes a share by 10 to 60% of itself, and typically moves a centre by 0.1 eV, or by 0.3 for an early metal's d and 0.7 for a metal's p."}, "notes": ["Our DFT code projects the states on free atoms' orbitals, made orthogonal by Löwdin's method, and our own script averages over energy, so counts and shares are approximate.", "A shell's centre is the mean energy of the middle 80% of its filled states, over all its element's atoms, and its marks are the means around their 10% and 90% points. Its count includes its share of the bonds, so a formally empty shell has one too.", "Energies are from the valence-band top, and states are counted down to −17 eV. A shell may have gaps between its marks, so its centre is a mean and needn't be a level. Weight in a distant band can pull a mark far out, and the centre too.", "The shares of the highest filled and the lowest empty state are means over any states that are degenerate with them. Those within 0.3 eV can differ, since a flatter band nearby can outweigh that state.", "These states are calculated without spin–orbit coupling, which would split Hg 5d and Te 5p.", "The remaining notes are on the crystal's structure and ground state.", "Without spin–orbit coupling, a narrow gap in r²SCAN+rVV10 of a compound of Sb, Te, Hg or Tl can be too wide as well as too narrow.", "With spin–orbit coupling a gap in r²SCAN+rVV10 is usually too narrow, so it needn't be nearer the real one than the gap without."], "caution": "Some of these results are doubtful; see the notes after them.", "structure": {"cell": {"a": 14.12, "b": 4.239, "c": 7.535, "beta": 98.85}, "sites": [["Hg", "2a", 0, 0, 0], ["Hg", "2a", 0.2409, 0, 0.722], ["Be", "2a", 0.4896, 0, 0.47], ["Be", "2a", 0.7483, 0, 0.2392], ["Te", "2a", 0.2015, 0, 0.0754], ["Te", "2a", 0.4415, 0, 0.7651], ["Te", "2a", 0.6643, 0, 0.5006], ["Te", "2a", 0.9237, 0, 0.3214]], "relaxed_in": "r²SCAN+rVV10", "starting_structure": "a calculated one from the Alexandria database"}, "values": {"filled_shells": {"Hg 5d": {"electrons_per_atom": 10.0, "centre_eV": -7.22, "lower_mark_eV": -7.5, "upper_mark_eV": -6.4}, "Te 5s": {"electrons_per_atom": 1.7, "centre_eV": -11.59, "lower_mark_eV": -12.2, "upper_mark_eV": -7.9}, "Te 5p": {"electrons_per_atom": 4.5, "centre_eV": -2.88, "lower_mark_eV": -5.9, "upper_mark_eV": -1.0}}, "shares_within_0.3_eV_of_the_valence_band_top_percent": {"Te 5p": 90, "Hg 5d": 6, "the rest": 4}, "shares_within_0.3_eV_of_the_conduction_band_bottom_percent": {"Te 5p": 32, "Te 5s": 8, "the rest": 60}, "shares_of_the_highest_filled_state_percent": {"Te 5p": 92, "Hg 5d": 6, "the rest": 2}, "shares_of_the_lowest_empty_state_percent": {"Te 5s": 25, "Te 5p": 16, "the rest": 58}}, "ground_state": {"method": "r²SCAN+rVV10", "program": "our DFT code", "energy_above_hull_meV_per_atom": 35, "magnetic_order": "none"}, "notes_on_the_results": {"notes": ["The rest of the states lies in shells that aren't named, such as most elements' outer s, or in no orbital, as between the atoms. At the conduction-band bottom it is so large that the named shells are a poor description. Most metals' empty p shells aren't projected on, so their neighbours' counts and shares take in part of that weight."]}, "run_times": {"this_property": ["Our DFT code, r²SCAN+rVV10 single point with density of states (8 atoms, 144 k-points, 1,568-point k-mesh for the density of states): 40 s on 16 vCPUs (AMD EPYC)."]}}